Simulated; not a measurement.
{"formula": "Gd2O3", "space_group": "Ia-3", "property": "magnetic ordering temperature, exchange couplings and magnons", "method": {"name": "r²SCAN fit to collinear orders' energies, with a classical Monte Carlo", "program": "The DFT code and UppASD 6.0.2", "known_error": "Our tests had too few crystals with such spins to give its error."}, "notes": ["These values belong to the calculated collinear order, which may well not be the real one, and another order would have others.", "The couplings are from the energies of collinear orders, with the relaxed crystal held. 11 runs were made, in cells of up to 40 atoms. The k-meshes have 27 points.", "The model leaves out anisotropy, which can hold a collinear order against a small gain.", "The Curie–Weiss temperature is much rougher than an ordering temperature, and can have the wrong sign where couplings compete.", "A coupling's neighbours are the number of such pairs that an atom of its first site has, on average.", "With the same couplings, quantum spins S would have mean-field and Curie–Weiss temperatures (S + 1)/S times as large as these classical ones.", "The model leaves out the spins' dipolar energy, which matters where they order at a few kelvin.", "An element's sites are numbered as they come in the structure.", "The remaining notes are on the crystal's structure and ground state.", "The gap in r²SCAN is typically 20 to 30% too narrow, by our tests.", "r²SCAN can choose the wrong magnetic order, or give one to a crystal that really has none."], "caution": "Some of these results are doubtful; see the notes after them.", "values": {"curie_temperature_K": null, "mean_field_temperature_K": null, "curie_weiss_temperature_K": -29, "model_keeps_the_order": false, "magnon_bandwidth_meV": null, "mean_spins_with_what_they_induce_μB": {"Gd1": 7.0, "Gd2": 7.0}, "chief_couplings": [{"pair": "Gd1–Gd2", "distance_Å": 3.59, "neighbours": 6, "spins": "67% opposed", "J_meV": -1.03}, {"pair": "Gd1–Gd2", "distance_Å": 4.07, "neighbours": 6, "spins": "67% opposed", "J_meV": -0.13}, {"pair": "Gd2–Gd2", "distance_Å": 3.6, "neighbours": 4, "spins": "67% opposed", "J_meV": -1.06}, {"pair": "Gd2–Gd2", "distance_Å": 4.08, "neighbours": 4, "spins": "67% opposed", "J_meV": -0.28}, {"pair": "Gd2–Gd2", "distance_Å": 5.4, "neighbours": 2, "spins": "parallel", "J_meV": 0.0}, {"pair": "Gd1–Gd1", "distance_Å": 5.4, "neighbours": 6, "spins": "parallel", "J_meV": -0.01}]}, "measured": ["The measured Weiss temperature is −17 K (quoted by Raju et al., arXiv:cond-mat/9906043, 1999).", "A measured Weiss temperature is the intercept of a fit, and depends on the range that is fitted and on the crystal field as well as on the exchange.", "Measured: Curie-Weiss temperature -18 K."], "structure": {"cell": {"a": 10.801}, "sites": [["Gd", "8a", 0, 0, 0], ["Gd", "24d", 0.2814, 0, 0.25], ["O", "48e", 0.0993, 0.1408, 0.6293]], "relaxed_in": "r²SCAN", "starting_structure": "a measured one from the Crystallography Open Database"}, "ground_state": {"method": "r²SCAN", "program": "dft", "energy_above_hull_meV_per_atom": 0, "magnetic_order": "ferrimagnetic", "kind_of_order_is_decided_in_this_method": false}, "notes_on_the_results": {"notes": ["They are fitted to E = −Σ J e·e over pairs of unit vectors, so a positive J favours parallel spins. There are 7 couplings, out to 5.4 Å, which take in those of longer bonds. Of the couplings, 1 is too small to tell from none, and taken as none. The fit misses the energies by 0.00 meV per spin, where those energies span 5.0 meV per spin.", "All of one atom's couplings add up to: Gd1 +2.27, Gd2 +2.56 meV. In such a sum each counts as positive where it favours this order. In the model, parallel spins lie 5.0 meV per spin above this order, with the structure held.", "Cooled in UppASD, the model ends in a spiral or canted state, 0.19 meV per spin below this order. That gain is 13.2% of the cooled state's energy. In that state the Gd1–Gd2 pairs at 3.59 Å that are parallel in this order have a mean cosine of −0.50, and the Gd2–Gd2 pairs at 3.60 Å that are parallel in this order have a mean cosine of −0.74.", "In a classical Monte Carlo (UppASD) the cooled state orders at 1.6 K, against 12 K in mean field. Since that state isn't the collinear order that was calculated, neither of its temperatures is given as a value. Many other orders have almost the same energy, and the order in which the simulated sample began may only be frozen in, so the Monte Carlo's figure is an upper bound.", "The remaining notes are on the crystal's structure and ground state.", "The magnetic order is undecided, since the lowest states are too close to rank with confidence. Its opposed Gd moments are equal, as in an antiferromagnet, and it counts as ferrimagnetic only because no symmetry relates their sites."]}, "run_times": {"this_property": ["r²SCAN single point, 11 runs (40 atoms, 3×3×3 k-mesh, spin-polarised): 40 s to 3.0 min each on 16 vCPUs, summing to 15 min.", "UppASD, classical Heisenberg Monte Carlo temperature scan with the model's ground state (16 spins and 120 couplings per cell, supercells of some thousands of spins): 99 s on 16 vCPUs (AMD EPYC).", "Together these used 4.4 vCPU-hours."]}}